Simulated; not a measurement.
{"formula": "KCoF3", "space_group": "Pm-3m", "property": "the elastic constants, and the bulk, shear and Young's moduli", "method": {"name": "small strains, starting from the crystal as relaxed in PBE+U (U = 3.32 eV on Co)", "program": "our DFT code", "run_in": "PBE+U", "as_run": ["Our DFT code strained the relaxed crystal, in PBE+U."], "in_general": "The cell is strained slightly along each independent direction, its atoms are relaxed, and the elastic constants are read from the stresses, in the ground state's own method and magnetic order. The moduli are Hill's means for a dense polycrystal at 0 K. They say how a perfect crystal gives at first, and nothing of when it yields or breaks. Our DFT code, VASP or ABINIT gives the forces and stresses, and our own scripts fit the constants to them. Outside our DFT code they also relax the atoms, and they correct VASP's stress for its cutoff."}, "notes": ["Our DFT code strained the relaxed crystal, in PBE+U."], "structure": {"cell": {"a": 4.137}, "sites": [["K", "1a", 0, 0, 0], ["Co", "1b", 0.5, 0.5, 0.5], ["F", "3c", 0, 0.5, 0.5]], "relaxed_in": "PBE+U (U = 3.32 eV on Co)", "starting_structure": "a measured one from the Crystallography Open Database"}, "values": {"bulk_modulus_in_GPa": 69, "shear_modulus_in_GPa": 33, "Young's_modulus_in_GPa": 86}, "notes_on_the_results": {"notes": ["Elastic constants in GPa (atoms relaxed under strains of about 1%, averaged over magnetic domains): C₁₁ = 121, C₁₂ = 42.7, C₄₄ = 29.8.", "A polycrystal, by Hill's mean: bulk modulus 68.7 GPa, shear modulus 33.2 GPa, Young's modulus 85.7 GPa, Poisson's ratio 0.29."]}, "run_times": {"this_calculation": ["Our DFT code, PBE+U relaxation in a fixed cell for the elastic constants, 4 runs (10 atoms, 5×5×5 k-mesh, spin-polarised, 1 step): 7 to 9 s each on 16 vCPUs, summing to 33 s.", "Our DFT code, PBE+U relaxation in a fixed cell for the elastic constants (10 atoms, 5×5×5 k-mesh, spin-polarised, 1 step): 6 s on 4 vCPUs (AMD EPYC).", "Together these used 9.2 vCPU-minutes."]}}